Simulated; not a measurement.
{"formula": "ZnCrSF5", "space_group": "P1", "property": "band gap", "method": {"name": "HSE06, without phonons or spin–orbit coupling", "program": "dft", "known_error": "In our tests on 44 magnetic insulators of 3d metals, HSE06 missed the measured gap, mostly an edge of absorption, by 0.7 eV on average, and was usually too wide."}, "notes": ["The least direct gap is taken within one spin.", "Excitations within a partly filled d shell can absorb light far below this gap.", "Coordinates of k are in the reciprocal axes of the conventional cell.", "The remaining notes are on the crystal's structure and ground state.", "r²SCAN+U can choose the wrong magnetic order, or give one to a crystal that really has none."], "caution": "The crystal's structure or ground state is in some doubt; see the notes after the results.", "values": {"band_gap_eV": 2.61, "gap_type": "between opposite spins", "valence_top_at": "zone-boundary point k = (0, 0.5, 0)", "conduction_bottom_at": "zone-boundary point k = (0.5, 0.5, 0.5)", "least_direct_gap_eV": 2.72, "least_direct_gap_at": "zone-boundary point k = (0, 0.5, 0.5)", "sizes_of_the_largest_moments_within_atomic_spheres_μB": {"Cr": 2.41}}, "structure": {"cell": {"a": 6.148, "b": 6.894, "c": 7.156, "alpha": 62.41, "beta": 79.26, "gamma": 95.75}, "sites": [["Zn", "1a", 0, 0, 0], ["Zn", "1a", 0.4246, 0.3697, 0.3742], ["Cr", "1a", 0.9195, 0.4895, -0.0137], ["Cr", "1a", 0.9191, 0.4747, 0.4943], ["S", "1a", 0.2342, 0.0715, 0.3584], ["S", "1a", 0.3343, 0.177, 0.0483], ["F", "1a", 0.2426, 0.5816, 0.3863], ["F", "1a", 0.2197, 0.4447, 0.8927], ["F", "1a", 0.6333, 0.5423, 0.0818], ["F", "1a", 0.5989, 0.3447, 0.5787], ["F", "1a", 0.8579, 0.7472, 0.2931], ["F", "1a", 0.8826, 0.5793, 0.7012], ["F", "1a", 0.8085, 0.1845, 0.0739], ["F", "1a", 1.063, 0.7872, -0.1019], ["F", "1a", 0.9484, 0.3821, 0.2781], ["F", "1a", 0.9916, 0.2019, 0.692]], "relaxed_in": "r²SCAN+U (U = 1 eV on Cr)", "starting_structure": "a calculated one from the Alexandria database"}, "ground_state": {"method": "r²SCAN+U", "program": "dft", "energy_above_hull_meV_per_atom": 175, "band_gap_eV": 1.59, "magnetic_order": "ferrimagnetic"}, "notes_on_the_results": {"notes": ["The valence top is in the spin of the negative moments, and the conduction bottom in the other.", "The remaining notes are on the crystal's structure and ground state.", "The crystal's relaxation moved far from the starting structure.", "Its opposed Cr moments are equal, as in an antiferromagnet, and it counts as ferrimagnetic only because no symmetry relates their sites."]}, "run_times": {"this_property": ["HSE06 single point with band energies (16 atoms, 36 k-points, bands at 7 k-points, spin-polarised): 91 s on 16 vCPUs (AMD EPYC)."]}}